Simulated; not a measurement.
{"subject": "In₂O₃ with Sb on 3.12% of the In sites (9.5×10²⁰ cm⁻³)", "series": ["Dopants on 3.12% of the In sites of In₂O₃ (9.5×10²⁰ cm⁻³)", "Sb on In in In₂O₃"], "host": {"name": "In₂O₃", "space_group": "Ia-3", "conventional_vectors_ang": {"a": [0.0, 0.0, -10.157], "b": [0.0, 10.157, 0.0], "c": [10.157, 0.0, 0.0]}, "about": "Its lattice was relaxed beforehand in our DFT code, with r²SCAN.", "conduction_edge_at": "Γ", "valence_edge_at": "0.19 of the way from Γ to H"}, "cell": {"about": "One neutral dopant in a periodic cell with the undoped lattice, so the dopants form an ordered array, all of them substitutional, with no pairs, clusters or compensating defects. It doesn't show whether so much can be dissolved, or how much of it would be active in a real sample. In particular, one neutral dopant can't form a negative DX centre by taking another's electron.", "formula": "In31O48Sb", "nearest_dopants_apart_ang": 10.2, "vectors_ang": [[10.157, 0.0, 0.0], [0.0, 10.157, 0.0], [0.0, 0.0, 10.157]]}, "structure": {"method": "r²SCAN in VASP 6.6.1 (our patched build), on a k-mesh of 3×3×3, through Γ, with our own optimiser. PBEsol first relaxed 12 starts with no symmetry in a cell of 80 atoms: the dopant on each of the 2 distinct sites, and on the best one or two, with its neighbours moved out or in, with a bond broken in either of two ways, and shaken. r²SCAN then relaxed the lowest few there, each with the symmetry that it nearly had, and the best once more with no symmetry and a bond stretched. That search was repeated in a cell of 40 atoms, where free electrons cost more, and its best form, if new, was tried too. A form with less symmetry is taken only if it's lower by about 0.03 eV. In r²SCAN, a dopant whose valence differs from the replaced atom's began with a moment, and unless one is given lost it, or was lower without it. A hybrid's own relaxation, which wasn't run, might trap a carrier that this leaves free.", "known_error": "The search can miss a lower form for a dopant with two or more spare electrons. ", "site": "In 8b, beside 6 O", "point_group": "-3", "keeps_the_site's_symmetry": true, "dopant's_move_ang": 0.0, "bonds_ang": ["O 2.057", "O 2.057", "O 2.057", "O 2.057", "O 2.057", "O 2.057"], "the_replaced_atom's_bonds_ang": ["O 2.183", "O 2.183", "O 2.183", "O 2.183", "O 2.183", "O 2.183"], "atoms_near_the_dopant_ang": ["Sb 0.000 0.000 0.000", "O 0.865 -1.356 -1.281", "O 1.281 -0.865 1.356", "O 1.356 1.281 -0.865", "O -0.865 1.356 1.281", "O -1.281 0.865 -1.356", "O -1.356 -1.281 0.865", "In 2.213 0.000 -2.562", "In -2.562 2.213 0.000", "In 0.000 2.562 -2.213", "In -2.213 0.000 2.562", "In 2.562 -2.213 0.000", "In 0.000 -2.562 2.213", "In -2.893 -0.025 -2.552", "In 2.552 2.894 0.025", "In 0.025 2.552 2.893", "In 2.894 0.025 2.552", "In -2.552 -2.893 -0.025", "In -0.025 -2.552 -2.893", "O 3.673 1.347 0.966", "O 0.966 3.673 1.347", "O -0.966 -3.673 -1.347", "O 1.347 0.966 3.673", "O -1.347 -0.966 -3.673", "O -3.673 -1.347 -0.966", "O 0.980 1.418 -3.701", "O 3.701 -0.979 -1.418", "O 1.418 -3.701 0.980", "O -0.979 -1.418 3.701", "O -3.701 0.979 1.418", "O -1.418 3.701 -0.979"], "other_forms": [{"energy_over_it_eV": 0.02, "site": "In 8b, beside 6 O", "point_group": "-3", "keeps_the_site's_symmetry": true, "dopant's_move_ang": 0.0, "bonds_ang": ["O 2.162", "O 2.162", "O 2.162", "O 2.162", "O 2.162", "O 2.162"]}, {"energy_over_it_eV": 0.07, "site": "In 24d, beside 6 O", "point_group": "2", "keeps_the_site's_symmetry": true, "dopant's_move_ang": 0.02, "bonds_ang": ["O 2.129", "O 2.129", "O 2.201", "O 2.201", "O 2.231", "O 2.231"]}], "notes": ["Another site or form lies close, and the other methods might prefer it."]}, "lattice_strain": {"method": "r²SCAN in VASP 6.6.1 (our patched build): the doped cell's stress, less the undoped cell's and corrected for the plane waves' cutoff and the forces left on its atoms, over the host's stiffness. This is the strain that would free the cell, to first order, averaged over the dopant's orientations. It includes the free carriers' own effect. The bands below are at the undoped lattice, and the gap's further change is the undoped host's under this strain, in r²SCAN.", "known_error": "Against measured lattices, for 17 dopants in Si, Ge, diamond, GaAs, GaSb and two oxides, the median error in the strain over the dopants' density was 0.25 Å³, or 9%, with every sign right, which passed our check. In those oxides, Nb's in SrTiO₃ was 1% too large, and Sn's in In₂O₃ 37% too small. It has no layered host.", "mean_linear_strain_percent": 0.229, "linear_strain_over_the_dopants'_density_ang3": 2.4, "gap's_further_change_eV": -0.039}, "bands": {"method": "Each method is a self-consistent run in VASP 6.6.1 (our patched build) on the structure above, with a Gaussian smearing of 0.08 eV and no spin–orbit coupling. Our own script unfolds its orbitals by projecting them on the host's Bloch states. A doped cell's band edge is where most of the weight of the host's edge state has gone, so the dopant's own states may lie in the gap beyond it. Where the dopant splits degenerate states, an edge or valley is the mean of those that fold onto one k-point of the cell. Changes are from the same cell with no dopant, and an edge's own shift is against the mean potential at the cores of the host's atoms beyond the dopant's neighbours. A share on an atom is that of the weight within all the atoms' spheres. Carriers count as free where over half of their orbital (or 35%, if that gives a whole number of them) lies on the host's few states nearest the edge, or nearly all on its nearest dozen, and the edge itself holds some. Two filled orbitals that share one such state evenly count as one. The plane waves reach 430 eV, with the PAW files In_d_GW, O_GW and Sb_GW. The undoped host's Fermi surface for that many carriers comes from fine k-meshes of its primitive cell, in the same method, at 0 K, and gives the rigid bands' values. The unfolded band's shift and slope at one pair of k-points then give the values with the dopant, and those with the same carriers in a uniform background in its place. Those points lie away from the array's Bragg planes, on HSE06's surface for the nearest of 0.5, 1, 2 or 3 carriers in the cell. An ordered array also slows an orbital just by mixing in the host's states that it folds nearby, as a random alloy wouldn't. So the slope is divided by that which the same mixture of up to 14 of the nearest would have in the rigid bands. The Fermi level and the edges keep the array's repulsion between those states, except among nearly level ones, whose mean is taken. The optical mass is ne²/ε₀ωp², with ωp unscreened, so a measured plasma edge lies lower by about √ε∞. It has no enhancement by phonons. None of these functionals has the carriers' dynamical screening, which narrows a real doped crystal's gap, and only the hybrid has part of their exchange. The absorption edge is the lowest vertical transition that the carriers don't block, whether or not it's allowed, with no excitons or band tails. The band that holds no carriers is taken to shift as its edge does. The array folds host states near the conduction edge onto each other, and the dopant's self-consistent potential mixes them. The scattering potential is the root-mean-square matrix element between those that first become nearly level, about 1.21 eV from the edge and 0.62 Å⁻¹ apart, times the cell's volume. Where a second band is nearly level at the same wavevector, the mean includes the element with it too, which may be zero by symmetry. In the Born approximation the rate of scattering between them goes as its square. It isn't a mobility, and says nothing of scattering between other states. It's left out where the dopant mixes them strongly with further levels.", "known_error": "The masses missed our check against measured plasma energies: for 10 pairs of host and dopant, HSE06's median error was 32%, and the meta-GGAs' 19 to 34%. In HSE06, Mo in In₂O₃ got no mass, and counts as a miss. P in Ge was within 1%, Sn in In₂O₃ about 10% too light, C in GaAs 45% too heavy, and Nb in SrTiO₃ 65% too light. Two labs' masses for Al in ZnO themselves differ by a factor of 1.8. The rise of the absorption edge, or of the Fermi level over the valence edge, missed our check: for 10 donors in oxides and GaN, HSE06's was always above the measured one, by a median of 0.24 eV, or 82%, and the meta-GGAs' by 0.23 to 0.29 eV. It had the right order in 39 of the 41 pairs of one lab's samples that differ by over 0.05 eV. The gap's narrowing by carriers missed our check: for Si in β-Ga₂O₃ and Zn in GaAs, HSE06 gave only about 12% of that inferred from measurements, and the meta-GGAs about 5%. In our tests on F in ZnO and Al in Si, a cutoff of 620 eV with finer grids moved the meta-GGAs' change of gap, Fermi level and mass by at most 1%. For Al in 54 atoms of Si, a finer k-mesh moved HSE06's by 3%, 1% and under 1%. The array's shape matters. For 147 dopants in two shapes of cell, scaled to one concentration, r²SCAN's change of gap differed by a median of 0.012 eV (28% of it), and for one in ten by over 0.04 eV, or more than its own size. Between two shapes of cell, for 120 donors and acceptors in r²SCAN, the dopant's effect on the Fermi level differed by a median of 0.006 eV (2% of its depth), and for one in ten by over 0.04 eV (9%). Its effect on the mass differed by under 4% of the mass for nine in ten.", "HSE06, a screened hybrid": {"k_mesh": "2×2×2, shifted off Γ", "spin": "It was run without spin.", "outcome": "Each dopant gives 2 free electrons to the host's conduction band, or 1.9×10²¹ cm⁻³.", "undoped_gap_eV": 2.587, "gap_change_eV": -0.347, "conduction_edge": {"shift_eV": -0.413, "weight_kept_percent": 93, "on_the_dopant_percent": 6.0}, "valence_edge": {"shift_eV": -0.065, "weight_kept_percent": 94, "on_the_dopant_percent": 0.1, "split_between": [{"shift_eV": -0.365, "weight_percent": 10}, {"shift_eV": -0.036, "weight_percent": 85}]}, "free_electrons": {"with_the_dopant": {"fermi_level_above_the_conduction_edge_eV": 1.779, "fermi_level_above_the_valence_edge_eV": 4.018, "absorption_edge's_rise_eV": 1.453, "optical_mass_in_electron_masses": 0.425, "unscreened_plasma_energy_eV": 2.49}, "undoped_in_a_uniform_background": {"gap_change_eV": -0.215, "fermi_level_above_the_conduction_edge_eV": 1.783, "absorption_edge's_rise_eV": 1.59, "optical_mass_in_electron_masses": 0.426, "unscreened_plasma_energy_eV": 2.49}, "undoped_with_rigid_bands": {"fermi_level_above_the_conduction_edge_eV": 1.708, "absorption_edge's_rise_eV": 1.73, "optical_mass_in_electron_masses": 0.44, "unscreened_plasma_energy_eV": 2.45, "states_at_the_fermi_level_per_eV_cm3": 2.3e+21}}, "band_at_the_fermi_surface": {"slope_over_the_undoped_band's": 1.03, "with_only_the_seven_nearest_put_down_to_the_array": 1.03, "with_the_array's_own_slowing": 0.88, "weight_kept_percent": 84, "on_the_dopant_percent": 6.8, "mostly_in_its_shell": "s", "on_the_replaced_atom_when_undoped_percent": 1.7}, "scattering_potential_for_electrons_eV_ang3": 210.0, "notes": ["The dopant's effect on the Fermi level's depth is uncertain, as another method's note shows."]}, "r²SCAN, a meta-GGA": {"k_mesh": "3×3×3, through Γ", "spin": "It was run without spin.", "outcome": "Each dopant gives 2 free electrons to the host's conduction band, or 1.9×10²¹ cm⁻³.", "undoped_gap_eV": 1.647, "gap_change_eV": -0.159, "conduction_edge": {"shift_eV": -0.221, "weight_kept_percent": 94, "on_the_dopant_percent": 4.5}, "valence_edge": {"shift_eV": -0.062, "weight_kept_percent": 93, "on_the_dopant_percent": 0.1, "split_between": [{"shift_eV": -0.353, "weight_percent": 9}, {"shift_eV": -0.034, "weight_percent": 85}]}, "free_electrons": {"with_the_dopant": {"fermi_level_above_the_conduction_edge_eV": 1.686, "fermi_level_above_the_valence_edge_eV": 3.174, "absorption_edge's_rise_eV": 1.548, "optical_mass_in_electron_masses": 0.467, "unscreened_plasma_energy_eV": 2.37}, "undoped_in_a_uniform_background": {"gap_change_eV": -0.042, "fermi_level_above_the_conduction_edge_eV": 1.702, "absorption_edge's_rise_eV": 1.681, "optical_mass_in_electron_masses": 0.462, "unscreened_plasma_energy_eV": 2.39}, "undoped_with_rigid_bands": {"fermi_level_above_the_conduction_edge_eV": 1.691, "absorption_edge's_rise_eV": 1.713, "optical_mass_in_electron_masses": 0.462, "unscreened_plasma_energy_eV": 2.39, "states_at_the_fermi_level_per_eV_cm3": 2.4e+21}, "rigid_bands'_change_with_spin_orbit_coupling": {"fermi_level's_depth_eV": -0.002, "optical_mass_percent": 0}}, "band_at_the_fermi_surface": {"slope_over_the_undoped_band's": 0.99, "with_only_the_seven_nearest_put_down_to_the_array": 0.98, "with_the_array's_own_slowing": 0.88, "weight_kept_percent": 86, "on_the_dopant_percent": 6.1, "mostly_in_its_shell": "s", "on_the_replaced_atom_when_undoped_percent": 1.7}, "scattering_potential_for_electrons_eV_ang3": 150.0, "notes": ["The dopant's effect on the Fermi level's depth is uncertain. Against the uniform background it's -0.02 eV by the sampled k-points, but -0.06 eV by the two cells' own k-meshes, of a depth of 1.69 eV."]}, "TASK, a meta-GGA made for band gaps": {"k_mesh": "3×3×3, through Γ", "spin": "It was run without spin.", "outcome": "Each dopant gives 2 free electrons to the host's conduction band, or 1.9×10²¹ cm⁻³.", "undoped_gap_eV": 2.672, "gap_change_eV": -0.24, "conduction_edge": {"shift_eV": -0.299, "weight_kept_percent": 92, "on_the_dopant_percent": 6.7}, "valence_edge": {"shift_eV": -0.059, "weight_kept_percent": 94, "on_the_dopant_percent": 0.1, "split_between": [{"shift_eV": -0.345, "weight_percent": 8}, {"shift_eV": -0.038, "weight_percent": 87}]}, "free_electrons": {"with_the_dopant": {"fermi_level_above_the_conduction_edge_eV": 1.586, "fermi_level_above_the_valence_edge_eV": 4.018, "absorption_edge's_rise_eV": 1.371, "optical_mass_in_electron_masses": 0.462, "unscreened_plasma_energy_eV": 2.39}, "undoped_in_a_uniform_background": {"gap_change_eV": -0.107, "fermi_level_above_the_conduction_edge_eV": 1.612, "absorption_edge's_rise_eV": 1.531, "optical_mass_in_electron_masses": 0.458, "unscreened_plasma_energy_eV": 2.4}, "undoped_with_rigid_bands": {"fermi_level_above_the_conduction_edge_eV": 1.593, "absorption_edge's_rise_eV": 1.618, "optical_mass_in_electron_masses": 0.46, "unscreened_plasma_energy_eV": 2.39, "states_at_the_fermi_level_per_eV_cm3": 2.4e+21}}, "band_at_the_fermi_surface": {"slope_over_the_undoped_band's": 1.0, "with_only_the_seven_nearest_put_down_to_the_array": 0.98, "with_the_array's_own_slowing": 0.78, "weight_kept_percent": 77, "on_the_dopant_percent": 8.6, "mostly_in_its_shell": "s", "on_the_replaced_atom_when_undoped_percent": 1.7}, "scattering_potential_for_electrons_eV_ang3": 210.0, "notes": ["The dopant's effect on the Fermi level's depth is uncertain. Against the uniform background it's -0.03 eV by the sampled k-points, but -0.11 eV by the two cells' own k-meshes, of a depth of 1.59 eV."]}, "LAK, a meta-GGA made for gaps and bonding": {"k_mesh": "3×3×3, through Γ", "spin": "It was run without spin.", "outcome": "Each dopant gives 2 free electrons to the host's conduction band, or 1.9×10²¹ cm⁻³.", "undoped_gap_eV": 1.913, "gap_change_eV": -0.147, "conduction_edge": {"shift_eV": -0.209, "weight_kept_percent": 94, "on_the_dopant_percent": 5.1}, "valence_edge": {"shift_eV": -0.061, "weight_kept_percent": 93, "on_the_dopant_percent": 0.1, "split_between": [{"shift_eV": -0.354, "weight_percent": 9}, {"shift_eV": -0.033, "weight_percent": 85}]}, "free_electrons": {"with_the_dopant": {"fermi_level_above_the_conduction_edge_eV": 1.65, "fermi_level_above_the_valence_edge_eV": 3.416, "absorption_edge's_rise_eV": 1.522, "optical_mass_in_electron_masses": 0.465, "unscreened_plasma_energy_eV": 2.38}, "undoped_in_a_uniform_background": {"gap_change_eV": -0.015, "fermi_level_above_the_conduction_edge_eV": 1.66, "absorption_edge's_rise_eV": 1.665, "optical_mass_in_electron_masses": 0.461, "unscreened_plasma_energy_eV": 2.39}, "undoped_with_rigid_bands": {"fermi_level_above_the_conduction_edge_eV": 1.654, "absorption_edge's_rise_eV": 1.674, "optical_mass_in_electron_masses": 0.462, "unscreened_plasma_energy_eV": 2.39, "states_at_the_fermi_level_per_eV_cm3": 2.4e+21}}, "band_at_the_fermi_surface": {"slope_over_the_undoped_band's": 0.99, "with_only_the_seven_nearest_put_down_to_the_array": 0.99, "with_the_array's_own_slowing": 0.88, "weight_kept_percent": 87, "on_the_dopant_percent": 6.3, "mostly_in_its_shell": "s", "on_the_replaced_atom_when_undoped_percent": 1.8}, "scattering_potential_for_electrons_eV_ang3": 150.0, "notes": ["The dopant's effect on the Fermi level's depth is uncertain. Against the uniform background it's -0.01 eV by the sampled k-points, but -0.06 eV by the two cells' own k-meshes, of a depth of 1.65 eV."]}, "agreement": "The methods agree on the number of free carriers. At the undoped lattice the gap narrows in HSE06, r²SCAN, TASK and LAK. Against the rigid bands', the optical mass changes by no more than 8% in HSE06, r²SCAN, TASK and LAK."}, "run_times": ["PBEsol relaxation of a doped cell in VASP, 25 runs (40 to 80 atoms): 95 to 2,165 s each on 8 vCPUs (AMD EPYC, Intel Xeon).", "r²SCAN relaxation of a doped cell in VASP, 9 runs (40 to 80 atoms): 1,078 to 4,376 s each on 32 vCPUs (AMD EPYC, Intel Xeon).", "r²SCAN relaxation of a doped cell in VASP, 5 runs (40 atoms): 198 to 3,810 s each on 16 vCPUs (AMD EPYC).", "r²SCAN bands of the doped cell in VASP (80 atoms): 1,469 s on 32 vCPUs (AMD EPYC).", "r²SCAN bands of the undoped cell in VASP (80 atoms): 1,084 s on 32 vCPUs (AMD EPYC).", "r²SCAN bands of the undoped cell with carriers in a uniform background in VASP (80 atoms): 980 s on 32 vCPUs (AMD EPYC).", "TASK bands of the doped cell in VASP (80 atoms): 2,228 s on 32 vCPUs (AMD EPYC).", "TASK bands of the undoped cell in VASP (80 atoms): 790 s on 32 vCPUs (AMD EPYC).", "TASK bands of the undoped cell with carriers in a uniform background in VASP (80 atoms): 970 s on 32 vCPUs (Intel Xeon).", "LAK bands of the doped cell in VASP (80 atoms): 673 s on 32 vCPUs (AMD EPYC).", "LAK bands of the undoped cell in VASP (80 atoms): 625 s on 32 vCPUs (AMD EPYC).", "LAK bands of the undoped cell with carriers in a uniform background in VASP (80 atoms): 794 s on 32 vCPUs (Intel Xeon).", "HSE06 bands of the doped cell in VASP (80 atoms): 5,328 s on 32 vCPUs (AMD EPYC).", "HSE06 bands of the undoped cell in VASP (80 atoms): 4,888 s on 32 vCPUs (Intel Xeon).", "HSE06 bands of the undoped cell with carriers in a uniform background in VASP (80 atoms): 5,786 s on 32 vCPUs (AMD EPYC).", "r²SCAN stress of the doped cell in VASP (80 atoms): 1,809 s on 16 vCPUs (AMD EPYC).", "r²SCAN stress of the undoped cell in VASP (80 atoms): 1,470 s on 16 vCPUs (AMD EPYC)."]}